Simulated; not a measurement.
{"series": "H and F, at the vacancy that O99 leaves in a stack of HfO₂/SiO₂ on Si(001), and in stacks of the same bonding, by the channel's share of Ge", "what_changes": "the channel's share of Ge", "about": "These values are gathered from the members' own records, and the series may have further members that aren't given here. A pair of members is compared in the methods that have both. The methods disagree on it if two put it in opposite orders, each by more than any stated margin, and it's otherwise too close to tell if one is within that margin. Signs are counted likewise. A percentage is null where the mean size is within the margin. Agreement between methods doesn't show that they're right.", "quantities": [{"quantity": "the binding energy against the free atoms or radicals, in eV, with the Fermi level at mid-gap in the material that each member names", "methods_and_checks": [{"for": ["0%: a vacancy of O, with Si"], "about": "Plane-wave PAW DFT, with waves that fade out about a cutoff of 510 eV and end at 561, the one k-point (¼, ¼, ¼) and 0.01 eV of Gaussian smearing. The meta-GGA r²SCAN and the screened hybrid HSE06 each relaxed all the atoms, at a fixed lattice. The learned potential PET-MAD proposed the forms. Each defect is in its lowest held charge, and a group such as OH is whole unless a note says otherwise. A layer's band edges are calculated apart, in the same functional on a k-mesh, and lined up by the potential at its inner atoms. They are the bulk material's, and lack a thin layer's confinement, though a monolayer's are those of the lone sheet. A crystal's have r²SCAN's shift from spin–orbit coupling, which nothing else has, and a glass's lie in the tails of its bands. Against 10 measured activation energies of H₂'s reaction with dangling bonds and of the H's loss, with zero-point terms, HSE06 was 0.35 eV off on average (16% of their size). That missed our marks, but beat predicting no change between like cases. The others' mean misses were: HISS 0.36 eV (17%), r²SCAN 0.39 eV (18%). At the Si and Ge of a channel, its barriers counted from H₂ in the gas were on average 0.33 eV too low (21%), and its energies to free an H atom 0.48 eV too high (18%). Some of the measured barriers count from H₂ dissolved in the oxide, which could move that first error by 0.1 eV (6%) either way. Those are all in Si, SiGe, SiC or SiO₂, and no other material's, passivant's or step's energy was checked. r²SCAN's anharmonic X–H stretches were on average 2.6% from 12 measured ones, some of them on free surfaces. That failed our check, as it did no better between like cases than predicting no change. Against 10 measured levels of dangling bonds at Si and SiC under SiO₂, HSE06 was 0.58 eV off on average (28% of the gap). That failed our check, as it did no better between like cases than predicting no change. On Si its +1/0 levels were on average 0.31 eV too low (28%), and its 0/−1 levels 0.13 eV too high (12%). On SiC those of a C adatom over a second-layer C, which may not be the measured centre, were 2.01 eV too high (62%). Against 46 measured levels of main-group defects in bulk crystals, placed in the middle of such stacks' channels, HSE06 gave a value for 43, and was 0.13 eV off on average (7% of the gap). That missed our marks, but beat predicting no change between like cases. Against 24 measured levels of transition metals placed likewise, HSE06 was 0.18 eV off on average (13% of the gap). That passed our check. Against 9 measured levels in insulators, which are less surely assigned, HSE06 gave a value for 7, and was 0.54 eV off on average (8% of the insulator's calculated gap), mostly too low. That missed our marks, but beat predicting no change between like cases. Against 36 measured valence offsets at insulators, HSE06 was 0.73 eV off on average (36% of their size), mostly too low. That missed our marks, but beat predicting no change between like cases. HSE06's isotropic hyperfine couplings were a median of 22% from 9 measured ones. That missed our marks, but beat predicting no change between like cases. For HfO₂/SiO₂ on Si(001), the HSE06 barrier for holes from Si into amorphous SiO₂, as a mean over its interfaces, is 0.61 eV (14%) under the median of 4 laboratories' measurements. For HfO₂/SiO₂ on Si(001), the HSE06 barrier for holes from amorphous HfO₂ into amorphous SiO₂, as a mean over its interfaces, is 0.54 eV (53%) under the median of 2 laboratories' measurements. For HfO₂/SiO₂ on Si(001), the HSE06 barrier for electrons from the valence edge of Si into amorphous SiO₂, as a mean over its interfaces, is 0.63 eV (15%) under the median of 2 laboratories' measurements. "}, {"for": ["25%: a vacancy of O, with Si₀.₇₅Ge₀.₂₅"], "about": "Plane-wave PAW DFT, with waves that fade out about a cutoff of 510 eV and end at 561, the one k-point (¼, ¼, ¼) and 0.01 eV of Gaussian smearing. The meta-GGA r²SCAN and the screened hybrid HSE06 each relaxed all the atoms, at a fixed lattice. The learned potential PET-MAD proposed the forms. Each defect is in its lowest held charge, and a group such as OH is whole unless a note says otherwise. A layer's band edges are calculated apart, in the same functional on a k-mesh, and lined up by the potential at its inner atoms. They are the bulk material's, and lack a thin layer's confinement, though a monolayer's are those of the lone sheet. A crystal's have r²SCAN's shift from spin–orbit coupling, which nothing else has, and a glass's lie in the tails of its bands. Against 10 measured activation energies of H₂'s reaction with dangling bonds and of the H's loss, with zero-point terms, HSE06 was 0.35 eV off on average (16% of their size). That missed our marks, but beat predicting no change between like cases. The others' mean misses were: HISS 0.36 eV (17%), r²SCAN 0.39 eV (18%). At the Si and Ge of a channel, its barriers counted from H₂ in the gas were on average 0.33 eV too low (21%), and its energies to free an H atom 0.48 eV too high (18%). Some of the measured barriers count from H₂ dissolved in the oxide, which could move that first error by 0.1 eV (6%) either way. Those are all in Si, SiGe, SiC or SiO₂, and no other material's, passivant's or step's energy was checked. r²SCAN's anharmonic X–H stretches were on average 2.6% from 12 measured ones, some of them on free surfaces. That failed our check, as it did no better between like cases than predicting no change. Against 10 measured levels of dangling bonds at Si and SiC under SiO₂, HSE06 was 0.58 eV off on average (28% of the gap). That failed our check, as it did no better between like cases than predicting no change. On Si its +1/0 levels were on average 0.31 eV too low (28%), and its 0/−1 levels 0.13 eV too high (12%). On SiC those of a C adatom over a second-layer C, which may not be the measured centre, were 2.01 eV too high (62%). Against 46 measured levels of main-group defects in bulk crystals, placed in the middle of such stacks' channels, HSE06 gave a value for 43, and was 0.13 eV off on average (7% of the gap). That missed our marks, but beat predicting no change between like cases. Against 24 measured levels of transition metals placed likewise, HSE06 was 0.18 eV off on average (13% of the gap). That passed our check. Against 9 measured levels in insulators, which are less surely assigned, HSE06 gave a value for 7, and was 0.54 eV off on average (8% of the insulator's calculated gap), mostly too low. That missed our marks, but beat predicting no change between like cases. Against 36 measured valence offsets at insulators, HSE06 was 0.73 eV off on average (36% of their size), mostly too low. That missed our marks, but beat predicting no change between like cases. HSE06's isotropic hyperfine couplings were a median of 22% from 9 measured ones. That missed our marks, but beat predicting no change between like cases. For HfO₂/SiO₂ on Si₀.₇₅Ge₀.₂₅(001), the HSE06 barrier for holes from amorphous HfO₂ into amorphous SiO₂, as a mean over its interfaces, is 0.54 eV (53%) under the median of 2 laboratories' measurements. "}], "members": [{"member": "0%: a vacancy of O, with Si", "note": "Bare: In r²SCAN the search found a lower electronic state for charge −2, whose energy is given without a relaxation of its own.", "HSE06": 7.05, "HISS": 7.27, "r²SCAN": 7.38}, {"member": "25%: a vacancy of O, with Si₀.₇₅Ge₀.₂₅", "HSE06": 7.09, "HISS": 7.31, "r²SCAN": 7.4}], "agreement": {"margin": 0.05, "all methods": {"on_each_member's_sign": {"agree": 2, "disagree": 0}, "on_each_pair's_order": {"agree": 0, "disagree": 0, "too_close_to_tell": 1}}, "HISS against HSE06": {"on_each_member's_sign": {"agree": 2, "disagree": 0}, "on_each_pair's_order": {"agree": 0, "disagree": 0, "too_close_to_tell": 1}, "mean_difference": 0.22, "mean_absolute_difference_as_percent_of_the_mean_size": 3.1, "mean_absolute_difference_in_changes_between_members_as_percent_of_their_mean_size": null}, "r²SCAN against HSE06": {"on_each_member's_sign": {"agree": 2, "disagree": 0}, "on_each_pair's_order": {"agree": 0, "disagree": 0, "too_close_to_tell": 1}, "mean_difference": 0.32, "mean_absolute_difference_as_percent_of_the_mean_size": 4.5, "mean_absolute_difference_in_changes_between_members_as_percent_of_their_mean_size": null}}}, {"quantity": "the energy that passivation takes up, in eV, with atoms exchanged with their elements and the Fermi level at mid-gap in the material that each member names", "methods_and_checks": [{"for": ["0%: a vacancy of O, with Si"], "about": "Plane-wave PAW DFT, with waves that fade out about a cutoff of 510 eV and end at 561, the one k-point (¼, ¼, ¼) and 0.01 eV of Gaussian smearing. The meta-GGA r²SCAN and the screened hybrid HSE06 each relaxed all the atoms, at a fixed lattice. The learned potential PET-MAD proposed the forms. Each defect is in its lowest held charge, and a group such as OH is whole unless a note says otherwise. A layer's band edges are calculated apart, in the same functional on a k-mesh, and lined up by the potential at its inner atoms. They are the bulk material's, and lack a thin layer's confinement, though a monolayer's are those of the lone sheet. A crystal's have r²SCAN's shift from spin–orbit coupling, which nothing else has, and a glass's lie in the tails of its bands. Against 10 measured activation energies of H₂'s reaction with dangling bonds and of the H's loss, with zero-point terms, HSE06 was 0.35 eV off on average (16% of their size). That missed our marks, but beat predicting no change between like cases. The others' mean misses were: HISS 0.36 eV (17%), r²SCAN 0.39 eV (18%). At the Si and Ge of a channel, its barriers counted from H₂ in the gas were on average 0.33 eV too low (21%), and its energies to free an H atom 0.48 eV too high (18%). Some of the measured barriers count from H₂ dissolved in the oxide, which could move that first error by 0.1 eV (6%) either way. Those are all in Si, SiGe, SiC or SiO₂, and no other material's, passivant's or step's energy was checked. r²SCAN's anharmonic X–H stretches were on average 2.6% from 12 measured ones, some of them on free surfaces. That failed our check, as it did no better between like cases than predicting no change. Against 10 measured levels of dangling bonds at Si and SiC under SiO₂, HSE06 was 0.58 eV off on average (28% of the gap). That failed our check, as it did no better between like cases than predicting no change. On Si its +1/0 levels were on average 0.31 eV too low (28%), and its 0/−1 levels 0.13 eV too high (12%). On SiC those of a C adatom over a second-layer C, which may not be the measured centre, were 2.01 eV too high (62%). Against 46 measured levels of main-group defects in bulk crystals, placed in the middle of such stacks' channels, HSE06 gave a value for 43, and was 0.13 eV off on average (7% of the gap). That missed our marks, but beat predicting no change between like cases. Against 24 measured levels of transition metals placed likewise, HSE06 was 0.18 eV off on average (13% of the gap). That passed our check. Against 9 measured levels in insulators, which are less surely assigned, HSE06 gave a value for 7, and was 0.54 eV off on average (8% of the insulator's calculated gap), mostly too low. That missed our marks, but beat predicting no change between like cases. Against 36 measured valence offsets at insulators, HSE06 was 0.73 eV off on average (36% of their size), mostly too low. That missed our marks, but beat predicting no change between like cases. HSE06's isotropic hyperfine couplings were a median of 22% from 9 measured ones. That missed our marks, but beat predicting no change between like cases. For HfO₂/SiO₂ on Si(001), the HSE06 barrier for holes from Si into amorphous SiO₂, as a mean over its interfaces, is 0.61 eV (14%) under the median of 4 laboratories' measurements. For HfO₂/SiO₂ on Si(001), the HSE06 barrier for holes from amorphous HfO₂ into amorphous SiO₂, as a mean over its interfaces, is 0.54 eV (53%) under the median of 2 laboratories' measurements. For HfO₂/SiO₂ on Si(001), the HSE06 barrier for electrons from the valence edge of Si into amorphous SiO₂, as a mean over its interfaces, is 0.63 eV (15%) under the median of 2 laboratories' measurements. "}, {"for": ["25%: a vacancy of O, with Si₀.₇₅Ge₀.₂₅"], "about": "Plane-wave PAW DFT, with waves that fade out about a cutoff of 510 eV and end at 561, the one k-point (¼, ¼, ¼) and 0.01 eV of Gaussian smearing. The meta-GGA r²SCAN and the screened hybrid HSE06 each relaxed all the atoms, at a fixed lattice. The learned potential PET-MAD proposed the forms. Each defect is in its lowest held charge, and a group such as OH is whole unless a note says otherwise. A layer's band edges are calculated apart, in the same functional on a k-mesh, and lined up by the potential at its inner atoms. They are the bulk material's, and lack a thin layer's confinement, though a monolayer's are those of the lone sheet. A crystal's have r²SCAN's shift from spin–orbit coupling, which nothing else has, and a glass's lie in the tails of its bands. Against 10 measured activation energies of H₂'s reaction with dangling bonds and of the H's loss, with zero-point terms, HSE06 was 0.35 eV off on average (16% of their size). That missed our marks, but beat predicting no change between like cases. The others' mean misses were: HISS 0.36 eV (17%), r²SCAN 0.39 eV (18%). At the Si and Ge of a channel, its barriers counted from H₂ in the gas were on average 0.33 eV too low (21%), and its energies to free an H atom 0.48 eV too high (18%). Some of the measured barriers count from H₂ dissolved in the oxide, which could move that first error by 0.1 eV (6%) either way. Those are all in Si, SiGe, SiC or SiO₂, and no other material's, passivant's or step's energy was checked. r²SCAN's anharmonic X–H stretches were on average 2.6% from 12 measured ones, some of them on free surfaces. That failed our check, as it did no better between like cases than predicting no change. Against 10 measured levels of dangling bonds at Si and SiC under SiO₂, HSE06 was 0.58 eV off on average (28% of the gap). That failed our check, as it did no better between like cases than predicting no change. On Si its +1/0 levels were on average 0.31 eV too low (28%), and its 0/−1 levels 0.13 eV too high (12%). On SiC those of a C adatom over a second-layer C, which may not be the measured centre, were 2.01 eV too high (62%). Against 46 measured levels of main-group defects in bulk crystals, placed in the middle of such stacks' channels, HSE06 gave a value for 43, and was 0.13 eV off on average (7% of the gap). That missed our marks, but beat predicting no change between like cases. Against 24 measured levels of transition metals placed likewise, HSE06 was 0.18 eV off on average (13% of the gap). That passed our check. Against 9 measured levels in insulators, which are less surely assigned, HSE06 gave a value for 7, and was 0.54 eV off on average (8% of the insulator's calculated gap), mostly too low. That missed our marks, but beat predicting no change between like cases. Against 36 measured valence offsets at insulators, HSE06 was 0.73 eV off on average (36% of their size), mostly too low. That missed our marks, but beat predicting no change between like cases. HSE06's isotropic hyperfine couplings were a median of 22% from 9 measured ones. That missed our marks, but beat predicting no change between like cases. For HfO₂/SiO₂ on Si₀.₇₅Ge₀.₂₅(001), the HSE06 barrier for holes from amorphous HfO₂ into amorphous SiO₂, as a mean over its interfaces, is 0.54 eV (53%) under the median of 2 laboratories' measurements. "}], "members": [{"member": "0%: a vacancy of O, with Si", "note": "Bare: In r²SCAN the search found a lower electronic state for charge −2, whose energy is given without a relaxation of its own.", "HSE06": -4.01, "HISS": -4.36, "r²SCAN": -4.19}, {"member": "25%: a vacancy of O, with Si₀.₇₅Ge₀.₂₅", "HSE06": -4.04, "HISS": -4.4, "r²SCAN": -4.21}], "agreement": {"margin": 0.05, "all methods": {"on_each_member's_sign": {"agree": 2, "disagree": 0}, "on_each_pair's_order": {"agree": 0, "disagree": 0, "too_close_to_tell": 1}}, "HISS against HSE06": {"on_each_member's_sign": {"agree": 2, "disagree": 0}, "on_each_pair's_order": {"agree": 0, "disagree": 0, "too_close_to_tell": 1}, "mean_difference": -0.355, "mean_absolute_difference_as_percent_of_the_mean_size": 8.8, "mean_absolute_difference_in_changes_between_members_as_percent_of_their_mean_size": null}, "r²SCAN against HSE06": {"on_each_member's_sign": {"agree": 2, "disagree": 0}, "on_each_pair's_order": {"agree": 0, "disagree": 0, "too_close_to_tell": 1}, "mean_difference": -0.175, "mean_absolute_difference_as_percent_of_the_mean_size": 4.3, "mean_absolute_difference_in_changes_between_members_as_percent_of_their_mean_size": null}}}]}